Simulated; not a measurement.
{"formula": "SrNiF4", "space_group": "I4/mcm", "property": "magnetic ground state among collinear orders", "method": {"name": "r²SCAN+U (U = 2.4 eV on Ni)", "program": "dft", "known_error": "On oxides and halides with a U in our tests, it told rightly whether a magnet has a net moment or is an antiferromagnet in 158 of 184, missed measured ordered moments by 0.3 μB on average, and gave an order to 10 of 11 that really have none. Its competing phases and elements may have used any of our builds. Put on one zero, their energies agreed within 0.13 meV per atom in nine of ten, but about one magnetic run in fifty ended in another state."}, "notes": ["The moments are spins alone, and a site's is that within a sphere whose radius is about 0.4 of its atom's shortest bond.", "In our tests on five chlorides and bromides, the gap in r²SCAN with a U was up to 1.5 eV too narrow. We have tested no fluoride, whose gap may be several eV too narrow."], "caution": "Some of these results are doubtful; see the notes after them.", "values": {"magnetic_order": "ferromagnetic", "kind_of_order_is_decided_in_this_method": false, "net_moment_μB_per_formula_unit": 2.0, "magnetisation_T": 0.28, "site_moments_μB": {"Ni": 1.73, "F": 0.03}, "list_of_orders": [{"order": "spins opposed in none of the Ni–Ni pairs at 3.95 Å and all at 5.42 Å", "energy_meV_per_magnetic_atom": -0.2}, {"order": "parallel spins", "energy_meV_per_magnetic_atom": 0}, {"order": "spins opposed in half of the Ni–Ni pairs at 3.95 Å and none at 5.42 Å", "energy_meV_per_magnetic_atom": 0.8}, {"order": "spins opposed in half of the Ni–Ni pairs at 3.95 Å and half at 5.42 Å", "energy_meV_per_magnetic_atom": 0.8}, {"order": "spins opposed in all of the Ni–Ni pairs at 3.95 Å and none at 5.42 Å", "energy_meV_per_magnetic_atom": 1.5}]}, "structure": {"cell": {"a": 5.582, "c": 10.832}, "sites": [["Sr", "4a", 0, 0, 0.25], ["Ni", "4d", 0, 0.5, 0], ["F", "16l", 0.1818, 0.6818, 0.1213]], "relaxed_in": "r²SCAN+U (U = 2.4 eV on Ni)", "starting_structure": "a calculated one from the Alexandria database"}, "ground_state": {"method": "r²SCAN+U", "program": "dft", "energy_above_hull_meV_per_atom": 107}, "notes_on_the_results": {"notes": ["By their coarse meshes of k-points, the list's energies can be several meV off.", "Another structure of this formula, one from the Materials Project in space group Cmc2_1, lies 93 meV per atom below the crystal.", "The magnetic order is undecided, since the lowest states are too close to rank with confidence. One of them has opposed spins and no net moment, and the values are for another.", "No state is clearly lower than this one, of those found from eight collinear starts. The list's distances and energies, per Ni, are from rougher runs with fewer k-points, on the structure relaxed from parallel spins. With the full k-points, and relaxed only where that promised a gain, the best other state lies 0.2 meV per Ni lower. That is so slight that parallel spins are shown by convention. The gap depends on the order: in r²SCAN+U and on the same k-points, another state, with opposed spins and no net moment, has a gap that is 0.16 eV wider. In the rougher runs, an opposed order at +1.5 meV per Ni has a gap in r²SCAN+U that is 0.21 eV wider than parallel spins'. The list leaves out further states, from +0.8 up.", "The electrons with a U may settle in several states, and this is the lowest that a search found in this cell."]}}